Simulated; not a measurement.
{"formula": "CoGa2O4", "space_group": "Imma", "property": "the band gap in LAK, TASK, mTASK or HLE17, semilocal stand-ins for a hybrid", "method": {"name": "a meta-GGA made for gaps, starting from the crystal as relaxed in r²SCAN+U (U = 2.3 eV on Co)", "program": "VASP 6.6.1", "settings": {"functional": "TASK"}, "run_in": "TASK", "in_general": "Each meta-GGA is self-consistent on the ground state's structure and magnetic order, without spin–orbit coupling. Against measured gaps, our mean signed errors for s–p semiconductors and for insulators over 4.5 eV were: TASK +0.1 and −0.5 eV, mTASK +0.4 and +0.5, LAK −0.2 and −2.4, HLE17 −0.3 and −1.7, and r²SCAN −0.6 and −2.5. All were low for oxides with empty d shells, and TASK averaged −0.7 in oxides and fluorides. VASP gives the levels, and our own scripts find the band edges. Any check in GPAW calls Libxc through a wrapper of our own for LAK and HLE17, and makes some of its PAW files afresh.", "caveats": ["The real crystal is a cubic spinel with somewhat over half its Co on octahedral sites, mixed with Ga, and the rest on tetrahedral ones. This is an ordered model with all of it on octahedral sites, in Imma, whose a and b axes lie at 45° to the cube's."]}, "caution": "Some of these results are doubtful; see the notes after them.", "structure": {"cell": {"a": 5.794, "b": 5.935, "c": 8.356}, "sites": [["Co", "4c", 0.25, 0.25, 0.25], ["Ga", "4a", 0, 0, 0], ["Ga", "4e", 0, 0.25, 0.6345], ["O", "8h", 0, 0.0043, 0.235], ["O", "8i", 0.2349, 0.25, 0.9978]], "relaxed_in": "r²SCAN+U (U = 2.3 eV on Co)", "starting_structure": "a calculated one from the Alexandria database"}, "values": {"band_gap_in_TASK_in_eV": 1.12, "excess_of_the_least_direct_gap_over_the_band_gap_in_TASK_in_eV": 0}, "notes_on_the_results": {"notes": ["Band gap in TASK, by VASP, on the structure and in the magnetic order that r²SCAN+U gave: 1.12 eV, direct. That is in the zone of the magnetic cell, which is twice as large as the crystal's primitive cell and folds its bands. It has no U, but was started by a run in r²SCAN with one, in the ground state's filling of the d orbitals, and ended with markedly different occupations.", "Band gap in r²SCAN+U itself, by our DFT code in the ground state: 1.70 eV, direct.", "Moments within atomic spheres in TASK: Co 2.61 μB (r²SCAN+U has 2.59)."], "on_the_method": {"caveats": ["The run that gave this gap has no U, but was started by a run in r²SCAN with one, in the ground state's filling of the d orbitals, and ended with markedly different occupations."]}}, "run_times": {"this_calculation": ["VASP, TASK ground state and band-edge search, including its r²SCAN+U start (28 atoms, 36 k-points, spin-polarised): 67 min on 16 vCPUs (AMD EPYC)."]}}